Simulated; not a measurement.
{"material": "amorphous La₄₆Si₃₅Ti₁₉ oxide", "nominal_atomic_percent": {"La": 16.61, "O": 63.9, "Si": 12.64, "Ti": 6.86}, "how_its_cells_were_made": "The learned potential PET-MAD-S 1.6 cooled 6 melts of about 99 atoms (starting temperature 3700 to 4000 K) at 80 to 88 K/ps, with its pressure corrected to DFT's, to 45% of their starting temperature, and then to 300 K in a few ps. VASP, in r²SCAN+rVV10 without spin, then relaxed each glass's atoms and volume at 0 K. Springs kept the hot anions from pairing. So fast a quench leaves more disorder than a real glass has, and the composition may really crystallise or unmix.", "cell": "Number 3 of 6. One cell's values scatter about the glass's.", "atoms_in_the_cell": {"La": 18, "O": 65, "Si": 13, "Ti": 6}, "structure": {"method": "A learned potential's quench, last relaxed in r²SCAN+rVV10 by our DFT code.", "cubic_cell_side_angstrom": 11.296, "positions_angstrom": {"La": [[10.79, 9.29, 3.05], [3.22, 8.53, 4.88], [6.41, 4.94, 4.54], [1.42, 0.57, 0.41], [10.0, 9.01, 6.89], [8.35, 0.54, 1.33], [7.38, 0.23, 8.62], [4.94, 4.54, 9.2], [11.22, 5.19, 2.31], [2.77, 8.05, 8.99], [4.24, 11.19, 7.48], [1.06, 3.0, 7.57], [10.07, 9.08, 10.68], [4.63, 6.61, 1.64], [6.02, 7.76, 7.22], [3.33, 2.35, 2.89], [10.97, 5.49, 9.82], [4.62, 10.38, 1.72]], "O": [[10.2, 0.34, 11.07], [2.71, 0.25, 2.24], [2.71, 4.0, 5.58], [8.39, 2.15, 10.33], [7.12, 5.73, 7.83], [10.43, 6.81, 5.66], [1.1, 5.08, 0.31], [6.33, 0.28, 0.12], [10.89, 0.46, 2.43], [4.79, 2.58, 4.91], [7.46, 0.02, 3.73], [2.36, 3.93, 9.53], [7.02, 7.37, 9.69], [7.94, 9.8, 10.15], [8.6, 5.07, 9.83], [9.11, 9.43, 4.84], [10.78, 3.25, 9.3], [5.08, 4.3, 6.79], [3.76, 0.27, 11.0], [7.75, 6.79, 5.36], [0.73, 9.57, 0.81], [3.05, 8.18, 0.28], [10.26, 3.42, 6.37], [8.84, 9.45, 1.65], [0.79, 1.09, 9.25], [2.44, 10.43, 8.77], [4.37, 6.56, 8.63], [7.45, 2.85, 1.48], [1.22, 1.27, 4.46], [11.18, 9.92, 8.72], [5.53, 9.46, 9.29], [9.4, 7.24, 8.64], [9.12, 7.04, 0.47], [0.66, 5.37, 7.5], [4.12, 6.05, 4.44], [5.4, 1.5, 9.22], [0.9, 9.86, 4.84], [7.52, 2.81, 4.72], [9.86, 1.21, 4.77], [1.03, 7.92, 7.07], [9.16, 4.91, 4.21], [3.96, 8.83, 7.02], [9.84, 4.13, 0.7], [1.0, 7.4, 2.06], [1.59, 6.31, 5.08], [2.19, 2.8, 0.77], [5.26, 4.14, 2.46], [10.87, 3.03, 3.43], [3.4, 2.17, 7.21], [6.3, 8.5, 0.6], [2.23, 4.69, 3.1], [4.97, 2.51, 0.37], [4.05, 8.5, 2.84], [7.71, 9.64, 7.1], [6.85, 6.54, 2.52], [9.5, 0.79, 8.19], [5.32, 1.09, 2.92], [6.32, 0.39, 6.06], [3.18, 11.01, 5.37], [5.98, 9.01, 5.03], [0.75, 7.57, 10.56], [3.74, 5.01, 0.1], [9.49, 7.2, 3.2], [6.49, 4.6, 0.02], [1.0, 0.27, 6.85]], "Si": [[6.62, 8.84, 10.32], [0.61, 6.53, 6.4], [1.48, 8.1, 0.66], [9.14, 6.48, 4.64], [5.99, 3.52, 1.16], [4.07, 3.22, 6.2], [5.09, 1.13, 10.77], [2.71, 5.25, 4.51], [11.04, 1.43, 3.7], [2.37, 4.16, 11.16], [8.07, 6.34, 8.96], [1.59, 11.23, 5.34], [1.0, 11.02, 8.41]], "Ti": [[8.33, 3.79, 11.2], [7.36, 10.08, 5.22], [9.45, 3.09, 4.92], [8.08, 7.66, 1.73], [10.11, 1.59, 9.64], [6.36, 1.35, 4.43]]}}, "density": {"method": "The volume that VASP's r²SCAN+rVV10 gave after the learned potential's quench.", "known_error": "It was 4% from the measured density (root mean square) in 45 oxide glasses and dense films.", "g_per_cm3": 4.83}, "thermal_conductivity": {"method": "Calculated by the harmonic theory of Allen and Feldman, in r²SCAN+rVV10 without spin, by our plane-wave PAW DFT code. That relaxed the cell's atoms again at its volume, to 0.003 eV/Å, and found its force constants by perturbation theory, at 500 eV and Γ. They were interpolated to 4×4×4 wavevectors, with the long-ranged forces of the Born charges. A mode's diffusivity sums its couplings to the others by the heat flux, and we gave that sum's delta function a Gaussian's standard deviation of 1.1 meV, which is four spacings of the lower half of the modes. The modes have Bose–Einstein statistics, and the structure is frozen at every temperature. Anharmonicity, the long free paths of sound waves, any electrons' heat and a film's interfaces are left out.", "known_error": "It usually reads low, and it failed its check on films. For about 55 bulk oxide glasses at room temperature, it gave a median 0.8 of the measured value, and 0.65 to 1.1 for eight in ten. About a quarter of those were measured as diffusivities, which we multiplied by our own heat capacities. For 19 oxide and nitride films the median was 0.8 too, but that range was 0.5 to 1.6, and it predicted the changes between one laboratory's films no better than assuming none. In–Zn and In–Ga–Zn oxides read 0.45 to 0.75, and no oxide of Hf or Zr could be checked. Other temperatures are nearly unchecked, and the cold values can be much lower still, as Si₃N₄'s was at 100 K.", "cautions": ["Some of these results are doubtful; see the notes after them."], "at_300_k_w_per_m_k": 0.695, "along_x_y_and_z_at_300_k_w_per_m_k": [0.71, 0.712, 0.663], "by_temperature_w_per_m_k": {"100 K": 0.386, "150 K": 0.509, "200 K": 0.594, "250 K": 0.653, "300 K": 0.695, "400 K": 0.749, "500 K": 0.78, "600 K": 0.8}, "notes_on_the_results": {"cautions": ["In this cell, some interpolated modes away from Γ are imaginary, and are left out."]}}, "dielectric_response": {"method": "Perturbation theory in r²SCAN+rVV10 by our DFT code, on a shifted 2×2×2 mesh, with the ions' part from the harmonic modes at Γ. One soft mode can dominate that part in a cell.", "known_error": "These weren't themselves checked against measurements. In 356 oxide cells both constants were a median 2% above those of a method in VASP, whose static constant erred by about 25% against measured oxides. That one was 1.6 to 1.8 times too high for five of nine films with much La or Zr, and only 0.4 to 0.6 of the four highest measured constants, those of Nb₂O₅, SrTa₂O₆, LaLuO₃ and a bismuth borate.", "electronic_dielectric_constant": 3.62, "static_dielectric_constant": 17.3, "mean_born_charges_e": {"La": 4.16, "O": -2.17, "Si": 3.25, "Ti": 4.04}}, "run_times": ["r²SCAN+rVV10 relaxation, perturbation theory with a field and Allen–Feldman sums in our DFT code (102 atoms): 582 s on 16 vCPUs (AMD EPYC)."]}